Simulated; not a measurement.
{"material": "R3c LiNbO₃(11-20) on Fm-3m Ni(100)", "what": "A dielectric film's permittivity, and the inverse capacitance of its ideal interface, calculated in r²SCAN+rVV10", "check_against_measurements": "The interface capacitance from this method failed its check against measurements, so it is only an ideal, abrupt interface's and shouldn't be taken for a real device's. On six measured capacitors it did worse than guessing, being about 60 m²/F too low for two of amorphous Al₂O₃, for which sapphire stood in, and from 7 too low to 9 too high for the others. The permittivities were far better than guessing, but also missed the bars that were set beforehand: the static one through a few crystals with soft modes, and the electronic one narrowly.", "cell": {"method": "Both lattices are from r²SCAN+rVV10 in VASP, and the electrode is strained to fit the film. This is the pair's smallest fit, whose faces needn't be those that would grow. The learned potential PET-MAD, with D3's dispersion, relaxed 32 placings and chose the endings and how the two lie. The potential has no spin, so it held the electrode rigid, with stand-ins for any Fe or Co. r²SCAN+rVV10 in our DFT code then relaxed the stack to 0.01 eV/Å, within any symmetry that it nearly had, and with the electrode's last 3 Å held where that potential left it. In DFT the electrode started as a ferromagnet. It wasn't searched for unstable modes, and nothing tests whether the two would react.", "film": {"bulk_lattice_lengths_A": [5.112, 5.112, 13.817], "atoms": 90, "thickness_between_outer_atoms_A": 22.3, "plane_at_the_interface_before_relaxing": "3 O"}, "electrode": {"bulk_lattice_lengths_A": [3.469, 3.469, 3.469], "atoms": 42, "thickness_between_outer_atoms_A": 8.9, "plane_at_the_interface_before_relaxing": "7 Ni", "strain_in_the_plane": "+1.4% and −4.5%"}, "shortest_distance_across": "1.89 Å, from the electrode's Ni to the film's O"}, "definitions": "The permittivity is along the film's normal. For a film of thickness t, 1/C per area is t/(ε ε₀) plus this one interface's inverse capacitance, and a capacitor's other interface adds its own. t counts from where the film would begin if all its atoms had the density of its middle, and each Å by which that plane is moved into the film adds 11.29/ε m²/F. A negative value only means that the film acts thinner than t. The added oxide thickness is the same quantity in Å of SiO₂. The electrode's imperfect screening is included. A small part of that, the Fermi level's rise within its bands, was worked out from its levels outside the program. Here t counts from 1.07 Å above the electrode's highest atom. Our DFT code's own output counts t from the input's dielectric_boundary, midway between the two sides, and lacks that small part, so it prints another value.", "with_relaxed_ions": {"method": "r²SCAN+rVV10, on 5×4 k-points with 0.15 eV of Gaussian smearing. A charged sheet over the film draws in 3×10¹² electrons per cm², and the values come from a straight line through the potential's change in the film. The ions relax in its field, at 0 K, with the film free along its normal and in shear but clamped in its plane. Constant forces cancel those that the first relaxation left.", "program": "Our DFT code (PAW, 500 eV)", "known_error": "The permittivity was a median of 4% from measurements at room temperature, on 39 crystals, but four of the five measured above 30 came out 18 to 110% too high. The inverse capacitance failed its check, and in trials on about 40 stacks a thicker film, a tighter relaxation or an electrode's finer k-mesh moved it by up to 0.8 m²/F, but for one that then fell into another structure.", "warnings": ["Some of these results are doubtful; see the notes after them."], "why_null": "The film is too thin or uneven for one permittivity, which varies by 13% in its middle.", "moment_of_the_cell_bohr_magnetons": 30.2, "errors_from_the_lines_bend_and_any_leak_alone": {"permittivity": 10.0, "inverse_capacitance_m2_per_F": 0.2}, "static_permittivity": null, "inverse_interface_capacitance_m2_per_F": -0.1, "added_oxide_thickness_A": 0.0, "notes_on_the_results": {"warnings": ["The gate stack's results may be inaccurate because the permittivity varies by 13.4% near the middle of the film. Use a thicker film of one material.", "So high a permittivity rests on a soft mode, and is very sensitive to the lattice and the temperature."]}}, "with_frozen_ions": {"method": "r²SCAN+rVV10, on 5×4 k-points with 0.15 eV of Gaussian smearing. A charged sheet over the film draws in 3×10¹² electrons per cm², and the values come from a straight line through the potential's change in the film. The ions are frozen.", "program": "Our DFT code (PAW, 500 eV)", "known_error": "The permittivity was 5% too high on average, against 36 measured crystals. This inverse capacitance wasn't compared with measurements. A k-mesh twice as fine moved it by up to 0.3 m²/F on ten electrodes. VASP repeated it within 0.5 on five of the six stacks that had a value in both codes.", "moment_of_the_cell_bohr_magnetons": 30.2, "errors_from_the_lines_bend_and_any_leak_alone": {"permittivity": 0.02, "inverse_capacitance_m2_per_F": 0.1}, "electronic_permittivity": 5.06, "inverse_interface_capacitance_m2_per_F": -1.6, "added_oxide_thickness_A": -0.6}, "bulk_crystal": {"method": "The dielectric response of the film's bulk crystal in r²SCAN+rVV10, along the film's normal, at 0 K and in a fixed cell", "program": "our DFT code", "known_error": "Against measurements, the electronic value was 5% too high on average (41 crystals). The static one was a median of 5% off (43), but up to 60% too high where a mode is soft, and over three times too high in rutile.", "pressure_at_this_lattice_GPa": 0.4, "static_permittivity": 39.0, "electronic_permittivity": 5.04}, "structure": {"about": "As relaxed above. The first 90 atoms are the film's.", "cell_in_the_plane_A": [[5.47, 0.0], [0.692, 7.455]], "symbols": "O O O Li Li Nb Nb O O O O O O Li Li Nb Nb O O O O O O Li Li Nb Nb O O O O O O Li Li Nb Nb O O O O O O Li Li Nb Nb O O O O O O Li Li Nb Nb O O O O O O Li Li Nb Nb O O O O O O Li Li Nb Nb O O O O O O Li Li Nb Nb O O O Ni Ni Ni Ni Ni Ni Ni Ni Ni Ni Ni Ni Ni Ni Ni Ni Ni Ni Ni Ni Ni Ni Ni Ni Ni Ni Ni Ni Ni Ni Ni Ni Ni Ni Ni Ni Ni Ni Ni Ni Ni Ni", "positions_A": "1.72 2.83 38.67; 5.64 5.97 38.53; 2.99 0.40 38.42; 0.58 0.09 37.94; 0.51 4.07 37.96; 4.09 6.08 37.63; 3.09 2.22 37.76; 3.88 4.12 37.63; 5.13 1.73 36.91; 2.21 6.42 36.67; 4.85 6.52 35.99; 2.41 1.91 36.07; 0.94 4.09 35.85; 2.99 3.66 35.02; 2.72 0.11 35.10; 0.45 2.12 35.28; 1.10 5.84 35.17; 0.67 0.40 34.53; 2.81 5.49 34.22; 4.53 2.78 34.22; 1.83 2.76 33.60; 5.58 5.58 33.50; 3.38 0.37 33.27; 0.09 0.02 32.63; 0.40 3.75 32.63; 3.76 5.85 32.57; 3.28 2.12 32.61; 3.77 4.08 31.94; 5.21 1.80 31.71; 2.25 6.49 31.60; 4.96 6.51 31.02; 2.47 1.81 30.94; 1.03 4.09 30.71; 3.12 3.73 30.04; 2.78 0.02 30.04; 0.57 2.12 30.06; 0.97 5.84 30.04; 0.68 0.37 29.38; 2.84 5.53 29.14; 4.60 2.78 29.06; 1.87 2.77 28.48; 5.58 5.54 28.40; 3.42 0.36 28.15; 0.05 0.02 27.49; 0.39 3.74 27.49; 3.69 5.85 27.48; 3.32 2.12 27.49; 3.77 4.09 26.82; 5.23 1.81 26.58; 2.23 6.50 26.50; 4.96 6.50 25.92; 2.50 1.81 25.83; 1.03 4.09 25.59; 3.14 3.74 24.93; 2.79 0.02 24.93; 0.60 2.12 24.93; 0.95 5.85 24.92; 0.69 0.36 24.27; 2.84 5.53 24.03; 4.62 2.78 23.93; 1.88 2.77 23.36; 5.57 5.53 23.27; 3.42 0.36 23.03; 0.05 0.03 22.38; 0.40 3.73 22.36; 3.67 5.84 22.37; 3.35 2.12 22.37; 3.77 4.10 21.70; 5.24 1.81 21.46; 2.20 6.49 21.39; 4.93 6.52 20.80; 2.52 1.82 20.71; 1.02 4.09 20.45; 3.14 3.68 19.76; 2.78 0.07 19.83; 0.62 2.12 19.80; 0.92 5.86 19.83; 0.73 0.34 19.17; 2.83 5.51 18.93; 4.63 2.72 18.81; 1.91 2.72 18.19; 5.55 5.59 18.16; 3.42 0.35 17.82; 0.08 0.10 17.35; 5.81 3.74 17.43; 3.62 5.97 17.32; 3.36 2.17 17.06; 3.87 4.11 16.75; 5.26 1.85 16.38; 1.99 6.32 16.39; 3.32 0.38 6.00; 2.40 7.30 7.76; 3.32 0.38 9.54; 2.39 7.30 11.29; 3.30 0.38 13.03; 2.48 7.34 14.85; 4.29 2.51 6.00; 2.68 1.97 7.76; 4.29 2.51 9.54; 2.67 1.98 11.30; 4.30 2.52 13.06; 2.67 1.99 14.73; 1.07 1.44 6.00; 4.93 0.91 7.76; 1.07 1.44 9.53; 4.93 0.91 11.29; 1.06 1.43 13.06; 4.83 0.88 14.82; 5.27 4.64 6.00; 3.66 4.10 7.76; 5.27 4.63 9.54; 3.66 4.10 11.30; 5.30 4.62 13.09; 3.66 4.13 14.86; 2.05 3.57 6.00; 0.44 3.04 7.76; 2.05 3.57 9.53; 0.44 3.04 11.30; 2.03 3.59 13.09; 0.50 2.98 14.91; 0.78 6.77 6.00; 4.64 6.23 7.76; 0.78 6.77 9.53; 4.65 6.23 11.30; 0.80 6.77 13.06; 4.65 6.23 14.67; 3.03 5.70 6.00; 1.42 5.17 7.76; 3.03 5.70 9.54; 1.42 5.16 11.30; 3.02 5.69 13.06; 1.36 5.17 14.90"}, "run_times": ["structure search with the learned potential PET-MAD and D3 (132 atoms): 736 s on 16 vCPUs (AMD EPYC).", "r²SCAN+rVV10 relaxation of the stack in our DFT code (132 atoms): 918 s on 32 vCPUs (AMD EPYC).", "r²SCAN+rVV10 gating of the stack with frozen ions in our DFT code (132 atoms): 1,586 s on 32 vCPUs (AMD EPYC).", "r²SCAN+rVV10 gating of the stack with relaxed ions in our DFT code (132 atoms): 5,408 s on 60 vCPUs (Intel Xeon).", "r²SCAN+rVV10 dielectric response of the bulk crystal in our DFT code (10 atoms): 44 s on 16 vCPUs (AMD EPYC)."]}